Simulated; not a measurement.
{"formula": "ZnSnN2", "space_group": "I-42d", "property": "relaxed structure and formation energy", "method": {"name": "r²SCAN", "program": "dft", "known_error": "On compounds other than oxides and halides in our tests, it missed measured formation enthalpies by 0.06 eV per atom and volumes by 1.6% on average. Its competing phases and elements may have used one too. Put on one zero, their energies agreed within 0.13 meV per atom in nine of ten, but about one magnetic run in fifty ended in another state."}, "notes": ["A learned potential took the relaxation's first steps, and DFT finished it. No distortion of lower symmetry was looked for, except any that an order of spins or orbitals brings, so the crystal may be unstable against one.", "The values with spin–orbit coupling rest on a further run, with no atom moved. All the others leave it out.", "The hull is built from a list of measured and predicted phases of these elements, in the same method. Most of those were relaxed by a learned potential and then loosely by DFT, which in a few left the potential's cell as it was.", "The formation energy is relative to hcp Zn, grey Sn and N₂ molecules."], "caution": "Some of these results are doubtful; see the notes after them.", "values": {"formation_energy_eV_per_atom": -0.081, "energy_above_hull_meV_per_atom": 8, "cohesive_energy_eV_per_atom": 3.66, "band_gap_eV": 0.39, "gap_is_direct": true, "least_direct_gap_eV": 0.39, "density_g_per_cm3": 6.53, "volume_Å3_per_atom": 13.47, "magnetic_order": "none", "formation_energy_with_spin_orbit_eV_per_atom": -0.078, "band_gap_with_spin_orbit_eV": 0.38, "least_direct_gap_with_spin_orbit_eV": 0.38, "dimensions_of_bonding": 3, "is_polar": false, "nearest_neighbours_Å": {"Zn–N": 2.05, "Sn–N": 2.07}, "neighbours": {"Zn": "4 N at 2.05 Å [ZnN₄ tetrahedron]", "Sn": "4 N at 2.07 Å [SnN₄ tetrahedron]", "N": "2 Zn at 2.05 Å and 2 Sn at 2.07 Å"}, "shortest_distances_of_other_pairs_Å": {"Zn–Sn": 3.36, "Zn–Zn": 3.37, "Sn–Sn": 3.37}, "lowest_mixture_of_other_formulas": [{"formula": "Zn3N2", "space_group": "Ia-3", "share_of_atoms": 0.417, "formation_energy_eV_per_atom": -0.029, "structure_is_from": "the Materials Project"}, {"formula": "N2", "space_group": "Pa-3", "share_of_atoms": 0.333, "formation_energy_eV_per_atom": -0.016, "structure_is_from": "the Materials Project"}, {"formula": "Sn", "share_of_atoms": 0.25}], "energy_above_that_mixture_meV_per_atom": -64}, "structure": {"cell": {"a": 4.745, "c": 9.575}, "sites": [["Zn", "4a", 0, 0, 0], ["Sn", "4b", 0, 0, 0.5], ["N", "8d", 0.2468, 0.25, 0.125]], "relaxed_in": "r²SCAN", "before_relaxation": {"source": "a calculated one from the Open Quantum Materials Database", "space_group": "I-42d", "cell": {"a": 4.777, "c": 9.626}, "sites": [["Zn", "4a", 0, 0, 0], ["Sn", "4b", 0, 0, 0.5], ["N", "8d", 0.247, 0.25, 0.125]]}}, "notes_on_the_results": {"notes": ["With a gap as narrow as this crystal's, r²SCAN can put the wrong valley lowest, as it does in Ge.", "Through its 4 N, Zn shares corners with 4 Zn (Zn–N–Zn 110°) and 8 Sn. Through its 4 N, Sn shares corners with 8 Zn and 4 Sn (Sn–N–Sn 109°).", "The crystal lies 8 meV per atom above another structure of this formula, one from the Materials Project in space group Pna2_1. That structure has a formation energy of −0.089 eV per atom and 13.5 Å³ per atom, and is listed with 16 atoms in its primitive cell. On its own mesh of k-points, that structure's gap is 0.5 eV in r²SCAN (a full calculation, which looks between those k-points, may find it up to 1 eV narrower, or closed).", "No moments survive from a start with parallel spins.", "The band gap is direct, at Γ.", "In r²SCAN, a gap as narrow as this crystal's is often half the real one, or less."]}, "run_times": {"relaxation_and_ground_state": ["The learned potential PET-MAD, first guess at the structure, which DFT may not use (8 atoms): 10 s on 4 vCPUs (Intel Xeon).", "r²SCAN single point, 6 runs (8 atoms): from 5 s (128 k-points, light settings) to 11 s (8×8×8 k-mesh) on 4 vCPUs (AMD EPYC), summing to 47 s.", "r²SCAN relaxation (8 atoms, 200 k-points, 4 steps): 10 s on 4 vCPUs (AMD EPYC).", "r²SCAN single point with band energies, 2 runs (8 atoms, 200 k-points): 7 s (bands at 3 k-points) and 15 s (bands at 105 k-points) on 4 vCPUs (AMD EPYC).", "r²SCAN+SOC single point with band energies (8 atoms, 128 k-points, bands at 7 k-points): 14 s on 4 vCPUs (AMD EPYC).", "Together these used 6.9 vCPU-minutes."]}}